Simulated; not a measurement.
{"formula": "K2ZrF6", "space_group": "Cmcm", "property": "elastic stiffness", "method": {"name": "r²SCAN, from the stresses under small strains with the atoms relaxed, at 0 K", "program": "dft", "known_error": "In our tests of r²SCAN on semiconductors and insulators without moments, the bulk modulus was typically 6% from the measured one (167 crystals), and the shear modulus 4%, mostly too high (57)."}, "notes": ["The remaining notes are on the crystal's structure and ground state.", "A measured crystal that otherwise matches it is reported with a distortion to a lower symmetry, which the calculated one lacks.", "The gap of a halide in r²SCAN is typically 25 to 35% too narrow, by our tests."], "caution": "Some of these results are doubtful; see the notes after them.", "values": {"bulk_modulus_GPa": null, "shear_modulus_GPa": null, "young_modulus_GPa": null, "poisson_ratio": null, "elastically_stable": null, "elastic_constants_GPa": null, "density_g_per_cm3": 3.64}, "measured": ["Measured: density 3.58 g/cm³ (orthorhombic)."], "structure": {"cell": {"a": 6.569, "b": 11.459, "c": 6.872}, "sites": [["K", "8f", 0, 0.1553, -0.0001], ["Zr", "4c", 0, 0.5521, 0.25], ["F", "8f", 0, 0.3996, 0.0476], ["F", "8g", 0.1905, 0.6995, 0.25], ["F", "8g", 0.2071, 0.9917, 0.25]], "relaxed_in": "r²SCAN", "starting_structure": "a calculated one from the Materials Project"}, "ground_state": {"method": "r²SCAN", "program": "dft", "energy_above_hull_meV_per_atom": 0, "magnetic_order": "none"}, "notes_on_the_results": {"notes": ["A strain of about 1% moves atoms by up to 0.23 Å, too far for the stresses to be taken as linear in it, so there are no reliable elastic constants. The crystal is very soft along that motion, or unstable. Atoms of the site F1, counting that element's sites in the structure's order, move furthest, one of them roughly along a, under the strain ε₂ = −1%, ε₅ = +1.5% (x along a and y in the plane of a and b).", "A linear fit to the stresses all the same gives, in GPa, C₁₁ = 94.4, C₁₂ = 26.2, C₁₃ = 30.2, C₂₂ = 67.9, C₂₃ = 29.7, C₃₃ = 111, C₄₄ = 18.9, C₅₅ = −3.6, C₆₆ = 18.9 (atoms relaxed under strains of about 1%, x along a and y in the plane of a and b). By those the crystal would be mechanically unstable, but such a fit can't show that it is. These numbers may be far off, and don't count as results."]}, "run_times": {"this_property": ["r²SCAN relaxation in a fixed cell for the elastic constants, 6 runs (18 atoms, 72 k-points): from 11 s (5 steps) to 18 s (6 steps) on 16 vCPUs (AMD EPYC), summing to 90 s."]}}